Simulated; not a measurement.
{"formula": "NaMnTiS4", "space_group": "P2/m", "property": "orbital make-up of the electronic states", "method": {"name": "r²SCAN, with Löwdin's projections of the states", "program": "our DFT code", "known_error": "In our tests on 61 crystals, our DFT code and VASP agreed within 0.05 eV on a centre and 1 point on a share nine times in ten, but another choice of orbitals often changes a share by 10 to 60% of itself, and typically moves a centre by 0.1 eV, or by 0.3 for an early metal's d and 0.7 for a metal's p."}, "notes": ["Our DFT code projects the states on free atoms' orbitals, made orthogonal by Löwdin's method, and our own script averages over energy, so counts and shares are approximate.", "A shell's centre is the mean energy of the middle 80% of its filled states, over all its element's atoms, and its marks are the means around their 10% and 90% points. Its count includes its share of the bonds, so a formally empty shell has one too.", "Energies are from the Fermi level, and states are counted down to −12 eV, or −17 for Ti 3d and S 3p. A shell may have gaps between its marks, so its centre is a mean and needn't be a level. Weight in a distant band can pull a mark far out, and the centre too.", "Densities of states are of both spins, and are converged to about 5%, except beside narrow peaks and in dips. Those at the Fermi level are averaged over about 0.1 eV, so beside a steep edge they take in its tail.", "The rest of the states lies in shells that aren't named, such as most elements' outer s, or in no orbital, as between the atoms. Most metals' empty p shells aren't projected on, so their neighbours' counts and shares take in part of that weight.", "The remaining notes are on the crystal's structure and ground state.", "Without a U, r²SCAN can turn an insulating sulfide or selenide with moments into a metal, as r²SCAN did GaV₄S₈ in our tests, though most such metals had no gap in HSE06 either.", "r²SCAN can give a metal moments that are too large, or that the real one lacks, and can choose the wrong order."], "caution": "The crystal's structure or ground state is in some doubt; see the notes after the results.", "values": {"filled_shells": {"Mn 3d": {"electrons_per_atom": 5.2, "centre_eV": -3.67, "lower_mark_eV": -5.1, "upper_mark_eV": -1.7}, "Ti 3d": {"electrons_per_atom": 2.6, "centre_eV": null, "lower_mark_eV": null, "upper_mark_eV": -1.4}, "S 3p": {"electrons_per_atom": 4.8, "centre_eV": -3.38, "lower_mark_eV": -5.2, "upper_mark_eV": -1.6}}, "states_at_the_fermi_level_per_eV_per_atom": 0.18, "mean_states_per_eV_per_atom_in_ranges_from_the_fermi_level": {"−1.5 to 0 eV": 0.2, "−0.3 to 0 eV": 0.21, "0 to 0.3 eV": 0.38, "0 to 1.5 eV": 0.67}, "shares_at_the_fermi_level_percent": {"S 3p": 46, "Ti 3d": 25, "Mn 3d": 23, "the rest": 5}, "states_at_the_fermi_level_per_eV_per_atom_of_its_element": {"Mn 3d": 0.3, "Ti 3d": 0.33, "S 3p": 0.15}}, "structure": {"cell": {"a": 5.994, "b": 3.525, "c": 6.887, "beta": 89.99}, "sites": [["Na", "1a", 0, 0, 0], ["Mn", "1h", 0.5, 0.5, 0.5], ["Ti", "1c", 0, 0, 0.5], ["S", "2m", 0.331, 0, 0.695], ["S", "2n", 0.1664, 0.5, 0.298]], "relaxed_in": "r²SCAN", "starting_structure": "a calculated one, made by putting other elements into a structure from the Materials Project or the Crystallography Open Database and relaxing it with the learned potential PET-OMat"}, "ground_state": {"method": "r²SCAN", "program": "our DFT code", "energy_above_hull_meV_per_atom": 19, "magnetic_order": "ferromagnetic", "kind_of_order_is_decided_in_this_method": false}, "notes_on_the_results": {"notes": ["Part of Ti 3d lies far down, among the s bands, which pull its lower mark down to −8.5 eV, and can pull its centre too, which comes out at −3.65 eV, so neither is given as a value.", "Within 1.5 eV of the Fermi level the density of states, per eV and atom and averaged over about 0.1 eV, is highest (1.13) at +1.15 eV. It stays above half of that from +0.63 to +1.38 eV. Within 1.5 eV of the Fermi level it is lowest (0.071) at −0.75 eV.", "The remaining notes are on the crystal's structure and ground state.", "The magnetic order is undecided, since the lowest states are too close to rank with confidence."]}, "run_times": {"this_property": ["Our DFT code, r²SCAN single point with density of states (7 atoms, 300 k-points, 2,090-point k-mesh for the density of states, spin-polarised): 32 s on 16 vCPUs (Intel Xeon)."]}}